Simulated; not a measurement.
{"formula": "Ta2NiSe5", "space_group": "Cmcm", "property": "surface energy and work function", "of": {"face": "(0 2 1)", "termination": "Se, with Se at 1.32 Å, Ta at 1.49 Å, Ni at 2.10 Å and Se at 2.68 Å beneath it as cut"}, "method": {"name": "r²SCAN+rVV10 on a slab", "program": "dft", "known_error": "In our r²SCAN tests, work functions were 0.2 eV too low on average and up to 0.7 (37 faces of 16 crystals), and five elements' mean surface energies within 21% of measurement; compounds' are untested."}, "notes": ["The surface stress is rough: in our test on one face of a metal, it went from 0.8 to 1.9 N/m with the mesh and the thickness.", "Layers, chains or molecules can stay where the learned potential left them, with forces under the limit, so the outer atoms' moves are unsure.", "The cut isn't flat, but goes round some atoms.", "The cut breaks 3.4 Ta–Se (2.68 Å) bonds per nm², for the two new faces together.", "The slab is bare and stoichiometric. A learned potential (PET-OMat) chose its cut and starting positions, from which r²SCAN+rVV10 relaxed it. A reconstruction may have been missed, and no other thickness was tried.", "The values leave out spin–orbit coupling."], "caution": "The crystal's structure or ground state is in some doubt; see the notes after the results.", "structure": {"cell": {"a": 3.497, "b": 12.941, "c": 15.649}, "sites": [["Ni", "4c", 0, 0.2035, 0.25], ["Ta", "8f", 0, 0.2777, 0.611], ["Se", "4c", 0, 0.8265, 0.25], ["Se", "8f", 0, 0.0834, 0.1393], ["Se", "8f", 0, 0.3532, 0.0487]], "relaxed_in": "r²SCAN+rVV10", "starting_structure": "a calculated one from the Materials Project", "slab": {"atoms": 32, "thickness_A": 12.0, "surface_cell": {"a": 3.5, "b": 17.02, "gamma": 84.1}}}, "values": {"surface_energy_J_per_m2": 0.36, "work_function_eV": 5.15, "tensile_surface_stress_averaged_over_directions_N_per_m": 0.3, "outer_atoms_move_out_from_slab_middle_A": {"Se": -0.2}}, "ground_state": {"method": "r²SCAN+rVV10", "program": "dft", "energy_above_hull_meV_per_atom": 0, "magnetic_order": "none"}, "notes_on_the_results": {"notes": ["The remaining notes are on the crystal's structure and ground state.", "The ground state's bands, in r²SCAN+rVV10, touch or overlap only slightly, and that functional can close a real gap."]}, "run_times": {"this_property": ["The learned potential PET-OMat, first guess at the structure, which DFT may not use (16 atoms): 16 s on 4 vCPUs (AMD EPYC).", "The learned potential PET-OMat, screening and relaxations of candidate slabs, 3 runs (at most 112 atoms): from 65 s (1 face) to 6.1 min (14 faces) on 16 vCPUs (AMD EPYC), summing to 8.9 min.", "r²SCAN+rVV10 relaxation in a fixed cell, 3 runs (cell with vacuum): from 35 s (32 atoms, 33 k-points, 4 steps) to 5.2 min (64 atoms, 22 k-points, 8 steps) on 16 vCPUs (AMD EPYC), summing to 7.3 min.", "r²SCAN+rVV10 single point, 3 runs (cell with vacuum): from 46 s (32 atoms, 64 k-points) to 2.5 min (64 atoms, 32 k-points) on 16 vCPUs (AMD EPYC), summing to 4.3 min.", "r²SCAN+rVV10 single point (16 atoms, 704 k-points): 2.5 min on 4 vCPUs (AMD EPYC).", "r²SCAN+rVV10 single point (16 atoms, 704 k-points): 5 s on one H100 GPU.", "r²SCAN+rVV10 single point (16 atoms, 672 k-points): 87 s on 16 vCPUs (AMD EPYC).", "Together these used 6.0 vCPU-hours and 5 s of an H100.", "These runs were for 3 cuts of its faces together."]}}